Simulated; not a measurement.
{"formula": "NaCuCoO4", "space_group": "P2/m", "property": "magnetic ground state among collinear orders", "method": {"name": "r²SCAN+U (U = 2.3 eV on Co)", "program": "dft", "known_error": "On oxides and halides with a U in our tests, it told rightly whether a magnet has a net moment or is an antiferromagnet in 158 of 184, missed measured ordered moments by 0.3 μB on average, and gave an order to 10 of 11 that really have none. Its competing phases and elements may have used any of our builds. Put on one zero, their energies agreed within 0.13 meV per atom in nine of ten, but about one magnetic run in fifty ended in another state."}, "notes": ["The moments are spins alone, and a site's is that within a sphere whose radius is about 0.4 of its atom's shortest bond.", "A label such as O1 counts that element's sites, in the structure's order.", "The polarisation is averaged over about 0.1 eV.", "r²SCAN binds monovalent Cu in oxides too weakly against divalent Cu and the metal, by about 0.1 eV for each Cu atom in our test against measurement. So it makes Cu₂O unstable against CuO and Cu, though the real one is stable."], "caution": "Some of these results are doubtful; see the notes after them.", "structure": {"cell": {"a": 4.853, "b": 2.862, "c": 5.709, "beta": 108.15}, "sites": [["Na", "1a", 0, 0, 0], ["Cu", "1f", 0, 0.5, 0.5], ["Co", "1g", 0.5, 0, 0.5], ["O", "2m", 0.2349, 0, 0.6803], ["O", "2n", 0.2727, 0.5, 0.3159]], "relaxed_in": "r²SCAN+U (U = 2.3 eV on Co)", "starting_structure": "a calculated one, made by putting other elements into a structure from the Materials Project or the Crystallography Open Database and relaxing it with the learned potential PET-OMat"}, "values": {"magnetic_order": "ferromagnetic", "kind_of_order_is_decided_in_this_method": true, "net_moment_μB_per_formula_unit": 1.0, "magnetisation_T": 0.15, "site_moments_μB": {"Cu": 0.53, "Co": -0.04, "O1": 0.14, "O2": 0.09}, "spin_polarisation_at_fermi_level_percent": 100, "whole_band_gap_of_the_insulating_spin_eV": 0.48, "list_of_orders": [{"order": "parallel spins", "energy_meV_per_magnetic_atom": 0}, {"order": "spins opposed in all of the Cu–Cu pairs at 2.86 Å and all at 4.85 Å", "energy_meV_per_magnetic_atom": 21}, {"order": "spins opposed in none of the Cu–Cu pairs at 2.86 Å and all at 4.85 Å", "energy_meV_per_magnetic_atom": 37}, {"order": "spins opposed in all of the Co–Cu pairs at 2.82 Å, none of the Cu–Cu pairs at 2.86 Å, none at 4.85 Å and none of the Co–Cu pairs at 5.65 Å (0.9 μB on Cu and 2.4 μB on Co)", "energy_meV_per_magnetic_atom": 918}, {"order": "Co opposed to Cu (spins opposed in all of the Co–Cu pairs at 2.82 Å, none of the Cu–Cu pairs at 2.86 Å, none at 4.85 Å and all of the Co–Cu pairs at 5.65 Å) (0.9 μB on Cu and 2.4 μB on Co)", "energy_meV_per_magnetic_atom": 920}]}, "ground_state": {"method": "r²SCAN+U", "program": "dft", "energy_above_hull_meV_per_atom": 70}, "notes_on_the_results": {"notes": ["By their coarse meshes of k-points, the list's energies can be several meV off.", "One compound that might be among its lowest competing phases, Cu₅Co₁₉O₃₂ (structure by analogy, space group R3m, with 56 atoms in its primitive cell), went uncalculated, so the energy above the hull may be too low.", "This is the lowest state found from 17 collinear starts. The list's distances and energies, per Cu, are from rougher runs with fewer k-points, on the structure relaxed from parallel spins. With the two compared states relaxed and with the full k-points, the best other state lies 18.7 meV per Cu higher. The list leaves out further states, from +121 up.", "It is a half-metal, with its gap in the minority spin.", "The crystal comes out as a metal with its U, which suits insulators: a U favours moments, and an order of charges or orbitals that would open a gap can be missed."]}}